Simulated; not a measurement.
{"subject": "A step of wet etching: the Si–Si bond of SiH(SiH₃)F–SiH₃, attacked in water by H₂O₂, as an oxidant, with 3 further water molecules", "context": "The cluster is a free molecule that stands for one site of silicon, with no lattice to hold it. The etchant is met in peroxide baths. Clusters and etchants are crossed systematically, so this needn't be a workable etch, and one step's rate isn't a film's etch rate.", "cluster_smiles": "F[SiH:1]([SiH3])[SiH3:2]", "etchant_smiles": "[OH:3][OH:4]", "numbered_atoms": "1 is the centre, 2 leaves it, and 3 or an atom like it attacks, and parts from 4. Protons on N, O, S and halogens are free to move, so the names are of the starting forms.", "total_charge": 0, "method": {"search": "A learned potential (OrbMol-v2), with a correction for the solvent that we fitted to DFT, searched at random for the complexes, intermediates and saddles, with protons passing directly or by way of the other molecules. It kept only paths on which the named etchant breaks the named bond, though a water may bind the centre too, and which leave the cluster's other bonds whole. So an attack by another of the molecules, on another bond or on a capping group may be faster. Most of that search ran on a quicker network that we taught to copy the potential, which then refined the lowest. All structures are closed shells, so no path by way of radicals, or of the solid's own electrons and holes, was searched.", "structures_and_vibrations": "B3LYP-D4 in PySCF, in a C-PCM continuum of water with SMD's radii (but at least 2 Å for metals), then converged the lowest candidates, followed each saddle downhill to both its ends by relaxations in short steps, and gave the vibrations, by differences of its forces. Its basis is def2-SVP on H to F, and def2-TZVP on heavier atoms without the main groups' f functions, with diffuse functions on N, chalcogens and halogens. Every structure, vibration and energy here is from DFT or beyond. ", "energies": "Final energies are single points by PySCF, in the def2-TZVPD basis with density fitting, in SMD's continuum of water at 25 °C, with SMD18's radii for Br and I and at least 2 Å for each metal. Elements past Kr have def2's scalar-relativistic core potentials, and there is no other relativity, no spin–orbit coupling and no counterpoise correction. The second continuum is C-PCM, with 1.2 times the van der Waals radii (1.32 Å for H, and at least 2.4 Å for metals) and no surface tensions. The values in a vacuum are on the same structures. There most ions with two or more negative charges don't bind their last electrons, which only the basis holds in. CCSD(T) is a composite estimate of its basis limit in a vacuum, with ωB97M-V's solvation energy added: Hartree–Fock in quadruple zeta, MP2's correlation extrapolated from triple and quadruple zeta (both by PySCF), and Psi4's DLPNO-CCSD(T) less its local MP2 in triple zeta, with its normal cut-offs, but for a tight one on pairs and looser ones on triples. The bases are jun-cc-pV(n+d)Z for H, B to F and Al to Cl, cc-pwCVnZ for the d block, and aug-cc-pwCVnZ less its highest diffuse shell for the heavier p block, with core potentials from Cu on. The d block's outer cores and the heavier p block's d shells are correlated, and other cores are frozen. On 14 small reactions of ours, the local approximation was 0.014 eV (0.6% of their mean size) from canonical CCSD(T) on average, and at most 0.04 eV (3%), and bound every complex a little too weakly.", "charges_and_bond_orders": "Charges, Wiberg's bond orders (both in intrinsic atomic orbitals) and frontier levels are ωB97M-V's in SMD. Atoms are numbered by their lines in that point's own structure, and angles are in degrees.", "free_energies": "A free energy adds to each method's energy the zero-point and thermal terms of a rigid rotor and harmonic oscillator, with Grimme's free-rotor entropy for soft modes, at 1 mol/L. Each state is the lowest arrangement that was found for it, with no symmetry number or entropy of conformers, so values are for one bond. Changes of conformer and of hydrogen bonds, the moves of protons away from an intermediate's centre or within the reactants' and products' complexes, and a metal's uptake of water are all taken to be fast.", "barriers_and_rates": "The barrier is the largest rise in free energy along the path, from the separate reactants, their complex, or any intermediate that is reached before that rise's top. B3LYP-D4, with estimated thermal terms, judges which minima off the path are so reached. But where such a minimum seemed deep enough to raise the barrier, and its way in lay within about 30 kJ/mol of that top, ωB97M-V at 25 °C settles it for all methods. Every method's barrier is along the path that is lowest by ωB97M-V, which needn't be its own lowest. Rates are Eyring's, with no tunnelling or recrossing. The continuum is that of pure water at 25 °C at every temperature, which is a rough stand-in for a hot or concentrated bath, and its own entropy is counted in the energy. Bringing molecules together costs a gas's entropy here, so a barrier from the separate reactants probably grows too fast with temperature, by roughly 15 kJ/mol in 100 K, and these rates give no reliable activation energy."}, "known_errors": "These calculations missed their check against measurements, in every method. On 31 measured rates of molecules in water, ωB97M-V's barriers are 13 kJ/mol (17%) off on average, which is over a hundredfold in rate. It orders 49 of 53 clearly different pairs of molecules' rates rightly, but its differences are about as far off as the measured ones are large. Against 19 etch rates of Si, Ge and their compounds, each taken as one site's barrier, it's 27 kJ/mol (30%) off, and orders only 16 of 21 clear pairs rightly, so it doesn't predict selectivities. Its 22 activation energies are 30 kJ/mol (51%) too low on average. No molecule tested an oxidation, fluoride's attack on Si, or any bond of Si or Ge but Si–O, and nothing tested HfO₂, ZrO₂, a low-k film or any III–V compound but AlN. For Si–Si and Si–H bonds, ωB97M-V's barriers are 4 kJ/mol (5%) off on average against five etch rates of silicon, in baths with no oxidant. In our oxidations by peroxides, ωB97M-V is on average 14 kJ/mol (about 12% of the barrier) above CCSD(T) at 100 highest saddles whose O–O is over 1.7 Å, by up to 49, but on average level with it at 292 shorter ones. So a barrier with a long O–O is probably too high, and its choice between two mechanisms with unlike O–O lengths is unreliable. The products' complex is the lowest oxidised form that was found, which may lie further steps beyond the last saddle. In our own tests, three new searches in place of the one, with an earlier and less thorough way of following them up, moved 102 barriers by 4 kJ/mol (6%) on average, 13 of them by over 10, and by at most 26. Converging and vibrating the structures again in a triple-zeta basis on every atom moved 21 smaller cases' barriers by 1.2 kJ/mol (1.4%) on average, and by at most 4. The forces leave out the grid's response. Adding it, on a finer grid, moved 34 structures' free energies by 0.3 kJ/mol on average (0.4% of a typical barrier), and by at most 3.", "separate_reactants": {"about": "The zero of every level is the cluster alone at 1 mol/L, and the etchant together with its waters at 1 mol/L, each in the continuum.", "cluster": {"centre": "Si2", "centre's_charge": 0.74, "centre's_neighbours": [{"atoms": "Si2–Si4", "group": "SiH₃, which leaves", "length_ang": 2.352, "bond_order": 0.97, "charge": 0.37}, {"atoms": "Si2–F1", "group": "F", "length_ang": 1.648, "bond_order": 0.59, "charge": -0.6, "hydrogen_bonds_accepted": 0, "angle_from_the_leaving_atom": 108}, {"atoms": "Si2–Si3", "group": "SiH₃", "length_ang": 2.352, "bond_order": 0.97, "charge": 0.37, "angle_from_the_leaving_atom": 114}, {"atoms": "Si2–H5", "group": "H", "length_ang": 1.486, "bond_order": 0.92, "charge": -0.14, "angle_from_the_leaving_atom": 110}], "highest_filled_eV": -9.706, "lowest_empty_eV": 0.716}, "etchant_with_its_waters": {"molecules": "H₂O₂ + 3 H₂O", "highest_filled_eV": -10.452}}, "mechanism": "oxidation in several steps", "lowest_path_found": [{"point": "the reactants' complex", "molecules": "Si₃H₇F + H₂O₂ + 3 H₂O", "free_energy_at_25_C_kJ_per_mol": {"ωB97M-V": 20.6, "PBE0-D3(BJ)": 24.3, "r²SCAN-D4": 21.8, "LC-ωPBE-D3(BJ)": 23.0, "CCSD(T)": 29.1, "ωB97M-V in C-PCM": 22.2}, "energy_without_thermal_terms_by_ωB97M-V_kJ_per_mol": -33.5, "centre": "Si2", "centre's_charge": 0.72, "centre's_neighbours": [{"atoms": "Si2–Si4", "group": "SiH₃, which leaves", "length_ang": 2.349, "bond_order": 0.97, "charge": 0.38}, {"atoms": "Si2–F1", "group": "F", "length_ang": 1.668, "bond_order": 0.55, "charge": -0.62, "hydrogen_bonds_accepted": 0, "angle_from_the_leaving_atom": 105}, {"atoms": "Si2–Si3", "group": "SiH₃", "length_ang": 2.353, "bond_order": 0.97, "charge": 0.36, "angle_from_the_leaving_atom": 115}, {"atoms": "Si2–H10", "group": "H", "length_ang": 1.48, "bond_order": 0.92, "charge": -0.15, "angle_from_the_leaving_atom": 114}]}, {"point": "saddle 1", "what": "Between the two ends of its descents, Si2–O6 forms and H22 moves from O6 to O8.", "unstable_mode_per_cm": "308i", "that_mode_mostly_changes": ["O6–H22", "O8–H22"], "free_energy_at_25_C_kJ_per_mol": {"ωB97M-V": 38.3, "PBE0-D3(BJ)": 37.8, "r²SCAN-D4": 30.5, "LC-ωPBE-D3(BJ)": 36.3, "CCSD(T)": 54.0, "ωB97M-V in C-PCM": 45.5}, "energy_without_thermal_terms_by_ωB97M-V_kJ_per_mol": -7.0, "note": "By ωB97M-V, with the thermal terms, it lies under a neighbouring minimum, and so is no barrier from that side.", "centre": "Si2", "centre's_charge": 0.74, "centre's_neighbours": [{"atoms": "Si2–Si4", "group": "SiH₃, which leaves", "length_ang": 2.354, "bond_order": 0.96, "charge": 0.35}, {"atoms": "Si2–F1", "group": "F", "length_ang": 1.751, "bond_order": 0.43, "charge": -0.67, "hydrogen_bonds_accepted": 0, "angle_from_the_leaving_atom": 92}, {"atoms": "Si2–Si3", "group": "SiH₃", "length_ang": 2.356, "bond_order": 0.95, "charge": 0.34, "angle_from_the_leaving_atom": 120}, {"atoms": "Si2–O6", "group": "O(O)", "length_ang": 1.989, "bond_order": 0.36, "charge": -0.47, "hydrogen_bonds_accepted": 1, "angle_from_the_leaving_atom": 90}, {"atoms": "Si2–H10", "group": "H", "length_ang": 1.489, "bond_order": 0.89, "charge": -0.17, "angle_from_the_leaving_atom": 121}], "other_changing_bonds": [{"atoms": "O6–H22", "length_ang": 1.273, "bond_order": 0.36}, {"atoms": "O8–H22", "length_ang": 1.152, "bond_order": 0.48}], "other_imaginary_modes_counted_as_real_per_cm": ["57i"]}, {"point": "intermediate 1", "what": "an adduct", "molecules": "Si₃H₈O₂F⁻ + H₃O⁺ + 2 H₂O", "free_energy_at_25_C_kJ_per_mol": {"ωB97M-V": 42.2, "PBE0-D3(BJ)": 42.0, "r²SCAN-D4": 34.7, "LC-ωPBE-D3(BJ)": 41.0, "CCSD(T)": 57.9, "ωB97M-V in C-PCM": 51.7}, "energy_without_thermal_terms_by_ωB97M-V_kJ_per_mol": -7.1, "centre": "Si2", "centre's_charge": 0.76, "centre's_neighbours": [{"atoms": "Si2–Si4", "group": "SiH₃, which leaves", "length_ang": 2.354, "bond_order": 0.95, "charge": 0.34}, {"atoms": "Si2–F1", "group": "F", "length_ang": 1.765, "bond_order": 0.42, "charge": -0.68, "hydrogen_bonds_accepted": 0, "angle_from_the_leaving_atom": 91}, {"atoms": "Si2–Si3", "group": "SiH₃", "length_ang": 2.357, "bond_order": 0.95, "charge": 0.33, "angle_from_the_leaving_atom": 120}, {"atoms": "Si2–O6", "group": "O(O)", "length_ang": 1.938, "bond_order": 0.4, "charge": -0.49, "hydrogen_bonds_accepted": 1, "angle_from_the_leaving_atom": 92}, {"atoms": "Si2–H10", "group": "H", "length_ang": 1.491, "bond_order": 0.89, "charge": -0.17, "angle_from_the_leaving_atom": 121}]}, {"point": "saddle 2", "what": "Between the two ends of its descents, Si4–O6 forms, Si2–Si4 breaks, O5–O6 breaks and H20 moves from O7 to O5.", "unstable_mode_per_cm": "198i", "that_mode_mostly_changes": ["O5–O6", "Si4–O6", "O5–H20"], "free_energy_at_25_C_kJ_per_mol": {"ωB97M-V": 73.7, "PBE0-D3(BJ)": 63.1, "r²SCAN-D4": 37.3, "LC-ωPBE-D3(BJ)": 88.3, "CCSD(T)": 80.2, "ωB97M-V in C-PCM": 83.8}, "energy_without_thermal_terms_by_ωB97M-V_kJ_per_mol": 18.5, "centre": "Si2", "centre's_charge": 0.88, "centre's_neighbours": [{"atoms": "Si2–Si4", "group": "SiH₃, which leaves", "length_ang": 2.452, "bond_order": 0.74, "charge": 0.28}, {"atoms": "Si2–F1", "group": "F", "length_ang": 1.773, "bond_order": 0.4, "charge": -0.62, "hydrogen_bonds_accepted": 1, "angle_from_the_leaving_atom": 165}, {"atoms": "Si2–Si3", "group": "SiH₃", "length_ang": 2.355, "bond_order": 0.93, "charge": 0.31, "angle_from_the_leaving_atom": 96}, {"atoms": "Si2–O6", "group": "O(O)", "length_ang": 1.732, "bond_order": 0.64, "charge": -0.56, "hydrogen_bonds_accepted": 0, "angle_from_the_leaving_atom": 75}, {"atoms": "Si2–H10", "group": "H", "length_ang": 1.494, "bond_order": 0.86, "charge": -0.2, "angle_from_the_leaving_atom": 94}], "other_changing_bonds": [{"atoms": "Si4–O6", "length_ang": 2.609, "bond_order": 0.11}, {"atoms": "O5–O6", "length_ang": 1.56, "bond_order": 0.87}, {"atoms": "O5–H20", "length_ang": 1.555, "bond_order": 0.17}, {"atoms": "O7–H20", "length_ang": 1.026, "bond_order": 0.66}]}, {"point": "the products' complex", "molecules": "Si₃H₇OF + 4 H₂O", "free_energy_at_25_C_kJ_per_mol": {"ωB97M-V": -504.6, "PBE0-D3(BJ)": -476.6, "r²SCAN-D4": -492.0, "LC-ωPBE-D3(BJ)": -492.2, "CCSD(T)": -505.9, "ωB97M-V in C-PCM": -506.7}, "energy_without_thermal_terms_by_ωB97M-V_kJ_per_mol": -564.8, "centre": "Si2", "centre's_charge": 1.28, "centre's_neighbours": [{"atoms": "Si2–Si4", "group": "SiH₃(O), which leaves", "length_ang": 3.18, "bond_order": 0, "charge": 1.03}, {"atoms": "Si2–F1", "group": "F", "length_ang": 1.646, "bond_order": 0.58, "charge": -0.61, "hydrogen_bonds_accepted": 0}, {"atoms": "Si2–Si3", "group": "SiH₃", "length_ang": 2.345, "bond_order": 0.94, "charge": 0.33}, {"atoms": "Si2–O6", "group": "O(Si)", "length_ang": 1.632, "bond_order": 0.75, "charge": -1.01, "hydrogen_bonds_accepted": 0}, {"atoms": "Si2–H10", "group": "H", "length_ang": 1.474, "bond_order": 0.88, "charge": -0.18}]}], "barrier": {"at_25_C_kJ_per_mol": {"ωB97M-V": 73.7, "PBE0-D3(BJ)": 63.1, "r²SCAN-D4": 37.3, "LC-ωPBE-D3(BJ)": 88.3, "CCSD(T)": 80.2, "ωB97M-V in C-PCM": 83.8}, "range_over_the_methods_kJ_per_mol": 51.0, "that_range_as_percent_of_ωB97M-V's_barrier": 69, "by_ωB97M-V_it_runs": "from the separate reactants to saddle 2", "its_parts_by_ωB97M-V_kJ_per_mol": {"energy_in_a_vacuum": -7.6, "the_continuum": 26.1, "zero_point_energy": 1.3, "thermal_enthalpy": -1.7, "minus_T_times_entropy": 55.6}, "the_same_rise_by_the_structures'_B3LYP-D4_kJ_per_mol": 73.5}, "rates": [{"celsius": 25, "barrier_by_ωB97M-V_kJ_per_mol": 73.7, "log10_of_the_rate_per_second_with_1_mol_per_L_of_etchant": {"ωB97M-V": -0.1, "PBE0-D3(BJ)": 1.7, "r²SCAN-D4": 6.3, "LC-ωPBE-D3(BJ)": -2.7, "CCSD(T)": -1.3, "ωB97M-V in C-PCM": -1.9}, "log10_of_the_dilute_rate_constant_from_the_separate_reactants_by_ωB97M-V_L_per_mol_s": -0.1}, {"celsius": 80, "barrier_by_ωB97M-V_kJ_per_mol": 84.5, "log10_of_the_rate_per_second_with_1_mol_per_L_of_etchant": {"ωB97M-V": 0.4, "PBE0-D3(BJ)": 1.9, "r²SCAN-D4": 5.8, "LC-ωPBE-D3(BJ)": -1.8, "CCSD(T)": -0.6, "ωB97M-V in C-PCM": -1.1}}], "net_reaction": {"about": "That bond's reaction with the neutral reagent, between separate molecules in the continuum with no explicit water, each at 1 mol/L but for water, which is pure. The path's own products may differ from these, as by taking up water. Against eight measured equilibria, ωB97M-V's net reactions are 28 kJ/mol (109%) too favourable for the four in which HF replaces a borate's OH, and 6 (47%) off on average for the rest.", "smiles": "F[SiH]([SiH3])[SiH3] + OO >> F[SiH]([SiH3])O[SiH3] + O", "free_energy_at_25_C_kJ_per_mol": {"ωB97M-V": -527.6, "PBE0-D3(BJ)": -500.8, "r²SCAN-D4": -515.2, "LC-ωPBE-D3(BJ)": -516.3, "CCSD(T)": -537.2, "ωB97M-V in C-PCM": -529.8}, "energy_without_thermal_terms_by_ωB97M-V_kJ_per_mol": -545.0}, "starts_in_the_search": 8724, "series": ["Si(SiH₃)–SiH₃, with H or F on the centre, in which what changes is the number of F groups on the centre", "SiH(SiH₃)F–SiH₃ with each etchant"], "structures_ang": {"the separate cluster": ["F -0.343 1.756 -1.430", "Si 0.253 0.349 -0.811", "Si -1.535 -1.158 -0.560", "Si 1.355 0.847 1.206", "H 1.220 -0.153 -1.822", "H -0.989 -2.445 -0.057", "H -2.519 -0.628 0.420", "H -2.216 -1.387 -1.861", "H 1.949 -0.410 1.734", "H 0.391 1.387 2.200", "H 2.435 1.843 0.982"], "the reactants' complex": ["F -2.056 0.600 3.102", "Si -1.026 0.785 1.802", "Si -1.926 -0.624 0.147", "Si -1.066 3.081 1.307", "O 0.726 1.171 -0.110", "O 2.085 0.945 0.301", "O 0.811 0.078 -2.518", "O 2.041 -1.693 0.762", "O 1.119 -2.552 -1.717", "H 0.260 0.312 2.361", "H -3.306 -1.029 0.532", "H -1.113 -1.856 -0.022", "H -1.999 0.078 -1.160", "H -1.435 3.304 -0.114", "H 0.253 3.712 1.569", "H -2.081 3.771 2.153", "H 0.706 0.801 -1.045", "H 0.279 -3.037 -1.659", "H 0.888 -0.885 -2.320", "H -0.021 0.171 -3.006", "H 1.365 -1.912 1.422", "H 1.700 -2.066 -0.084", "H 2.086 -0.030 0.529", "H 1.709 -3.126 -2.231"], "saddle 1": ["F 2.488 2.030 0.561", "Si 1.251 1.131 -0.291", "Si 1.282 -0.546 1.362", "Si 2.604 0.907 -2.204", "O 0.037 -1.064 -1.674", "O -0.265 0.288 -1.264", "O -2.583 -2.471 0.655", "O -2.349 0.071 -0.044", "O -1.989 1.472 2.177", "H 0.252 2.232 -0.193", "H 0.246 -1.606 1.233", "H 1.110 0.073 2.708", "H 2.609 -1.225 1.378", "H 1.870 0.530 -3.443", "H 3.659 -0.123 -1.983", "H 3.317 2.186 -2.483", "H -0.050 -1.007 -2.642", "H -1.631 0.929 2.897", "H -1.700 -2.761 0.939", "H -2.803 -3.049 -0.093", "H -2.454 -0.896 0.210", "H -1.362 0.177 -0.628", "H -1.302 2.137 2.008", "H -2.235 0.585 0.812"], "intermediate 1": ["F 2.474 2.003 0.543", "Si 1.227 1.102 -0.321", "Si 1.285 -0.567 1.342", "Si 2.629 0.915 -2.203", "O 0.038 -1.070 -1.667", "O -0.256 0.291 -1.268", "O -2.595 -2.435 0.663", "O -2.369 0.078 -0.012", "O -1.991 1.459 2.177", "H 0.248 2.222 -0.205", "H 0.235 -1.618 1.246", "H 1.153 0.055 2.692", "H 2.604 -1.266 1.334", "H 1.965 0.402 -3.434", "H 3.782 0.012 -1.918", "H 3.216 2.244 -2.545", "H 0.034 -1.002 -2.638", "H -1.611 0.921 2.891", "H -1.707 -2.757 0.891", "H -2.883 -2.999 -0.073", "H -2.469 -0.900 0.236", "H -1.450 0.180 -0.574", "H -1.317 2.134 1.994", "H -2.241 0.595 0.849"], "saddle 2": ["F -0.996 -1.694 -0.311", "Si -0.704 -0.044 -0.891", "Si -1.785 -0.411 -2.951", "Si 0.281 2.122 -1.484", "O 1.580 -1.615 -0.187", "O 1.004 -0.260 -0.703", "O 1.415 -0.996 2.301", "O -1.003 -1.857 2.457", "O 1.393 1.581 2.351", "H -1.555 0.534 0.192", "H -0.788 -0.901 -3.947", "H -2.895 -1.405 -2.917", "H -2.341 0.863 -3.488", "H 1.170 2.164 -2.683", "H -0.823 3.095 -1.763", "H 1.070 2.746 -0.372", "H 0.794 -2.197 -0.274", "H -1.642 -1.238 2.844", "H 1.424 0.027 2.326", "H 1.594 -1.271 1.330", "H -1.194 -1.858 1.495", "H 0.449 -1.301 2.469", "H 2.190 1.962 2.755", "H 1.363 1.954 1.452"], "the products' complex": ["F 1.825 3.149 -1.305", "Si 1.404 1.818 -0.431", "Si 0.422 2.634 1.536", "Si -1.148 0.657 -1.931", "O 1.368 -2.217 -0.823", "O 0.368 1.013 -1.401", "O -1.590 -1.203 1.526", "O 0.974 -0.378 1.176", "O -1.229 -3.060 -0.465", "H 2.680 1.087 -0.327", "H -0.908 2.011 1.746", "H 0.236 4.109 1.456", "H 1.294 2.341 2.702", "H -2.111 0.738 -0.807", "H -1.140 -0.711 -2.492", "H -1.539 1.626 -2.984", "H 2.015 -2.885 -0.551", "H -0.292 -2.814 -0.672", "H -1.573 -1.870 0.794", "H -2.189 -0.506 1.218", "H 0.039 -0.632 1.393", "H 1.347 -1.561 -0.084", "H -1.723 -2.862 -1.275", "H 1.473 -0.485 1.999"]}, "run_times": ["search by a learned potential (OrbMol-v2) plus a model of solvation (24 atoms): 649 s on 32 vCPUs (Intel Xeon).", "convergence of saddles, with the descents to their ends, by B3LYP-D4 in C-PCM water, in PySCF, 3 runs (24 atoms): 519 to 1,042 s each on 8 vCPUs (AMD EPYC, Intel Xeon).", "relaxation of the lowest candidates by B3LYP-D4 in C-PCM water, in PySCF, 4 runs (24 atoms): 70 to 588 s each on 8 vCPUs (AMD EPYC, Intel Xeon).", "vibrations by B3LYP-D4 in C-PCM water, in PySCF, 5 runs (24 atoms): 499 to 615 s each on 16 vCPUs (AMD EPYC).", "search by a learned potential (OrbMol-v2) plus a model of solvation, 3 runs (11 to 13 atoms): 21 to 121 s each on 16 vCPUs (AMD EPYC).", "relaxation of the lowest candidates by B3LYP-D4 in C-PCM water, in PySCF, 5 runs (3 to 13 atoms): 17 to 185 s each on 4 vCPUs (AMD EPYC).", "vibrations by B3LYP-D4 in C-PCM water, in PySCF, 5 runs (3 to 13 atoms): 7 to 217 s each on 4 vCPUs (AMD EPYC, Intel Xeon).", "search by a learned potential (OrbMol-v2) plus a model of solvation, 2 runs (3 to 4 atoms): 10 to 60 s each on 4 vCPUs (AMD EPYC).", "def2-TZVPD single points in PySCF, in four functionals in SMD water, and in ωB97M-V also in C-PCM and a vacuum, 10 runs (3 to 24 atoms): 18 to 964 s each on 4 vCPUs (AMD EPYC, Intel Xeon)."]}